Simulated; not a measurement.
{"series": "dissociative adsorption, as the face changes (reaction: H₂(g) → H* + H*; crystal: InAs; cover of the other sites: none)", "what_changes": "the face", "about": "These values are gathered from the members' own records, and the series may have further members that aren't given here. A pair of members is compared in the methods that have both. The methods disagree on it if two put it in opposite orders, each by more than any stated margin, and it's otherwise too close to tell if one is within that margin. Signs are counted likewise. A percentage is null where the mean size is within the margin. Agreement between methods doesn't show that they're right.", "quantities": [{"quantity": "the adsorption energy, in eV", "methods_and_checks": ["Plane-wave PAW DFT on slabs in the DFT code, with no zero-point terms. A learned potential proposed the structures, r²SCAN+rVV10 converged them, and any other method is a single point on those. This sort of step missed our check against measurements. Against 3 measured activation energies of hydrides' and HCl's sticking on Si(001) and Ge(001), with zero-point terms added and the lowest of our mechanisms for each, r²SCAN+rVV10 was off by 0.33 eV on average (98% of their mean size), and too low in each. On the same structures the error was 0.26 eV (77%) in HSE06-D3(BJ), 0.21 eV (62%) in rev-vdW-DF2, 0.19 eV (57%) in RPBE. An apparent activation energy of sticking is only a rough measure of the saddle's energy from the gas. RPBE has no dispersion term, so can put a state that dispersion binds, as it does a large adsorbed molecule, far too high. The methods' agreement is therefore also counted without it."], "members": [{"member": "(001)-β2(2×4), at the two atoms of one dimer (bare As and bare As)", "note": "Its own record lists a doubt. ", "r²SCAN+rVV10": -0.09, "HSE06-D3(BJ)": -0.13, "rev-vdW-DF2": -0.08, "RPBE": 0.06}, {"member": "(111)B-2×2, at two atoms of one trimer (bare As and bare As)", "note": "Its own record lists a doubt.", "r²SCAN+rVV10": -0.02, "HSE06-D3(BJ)": -0.06, "rev-vdW-DF2": -0.03, "RPBE": 0.01}], "agreement": {"margin": 0.03, "all methods but RPBE": {"on_each_member's_sign": {"agree": 1, "disagree": 0, "too_close_to_tell": 1}, "on_each_pair's_order": {"agree": 1, "disagree": 0}}, "all methods": {"on_each_member's_sign": {"agree": 0, "disagree": 1, "too_close_to_tell": 1}, "on_each_pair's_order": {"agree": 0, "disagree": 1}}, "HSE06-D3(BJ) against r²SCAN+rVV10": {"on_each_member's_sign": {"agree": 1, "disagree": 0, "too_close_to_tell": 1}, "on_each_pair's_order": {"agree": 1, "disagree": 0}, "mean_difference": -0.04, "mean_absolute_difference_as_percent_of_the_mean_size": 72.7, "mean_absolute_difference_in_changes_between_members_as_percent_of_their_mean_size": 0.0}, "rev-vdW-DF2 against r²SCAN+rVV10": {"on_each_member's_sign": {"agree": 1, "disagree": 0, "too_close_to_tell": 1}, "on_each_pair's_order": {"agree": 1, "disagree": 0}, "mean_difference": 0.0, "mean_absolute_difference_as_percent_of_the_mean_size": 18.2, "mean_absolute_difference_in_changes_between_members_as_percent_of_their_mean_size": 28.6}, "RPBE against r²SCAN+rVV10": {"on_each_member's_sign": {"agree": 0, "disagree": 1, "too_close_to_tell": 1}, "on_each_pair's_order": {"agree": 0, "disagree": 1}, "mean_difference": 0.09, "mean_absolute_difference_as_percent_of_the_mean_size": 163.6, "mean_absolute_difference_in_changes_between_members_as_percent_of_their_mean_size": 171.4}}}, {"quantity": "the reaction energy, in eV", "methods_and_checks": ["Plane-wave PAW DFT on slabs in the DFT code, with no zero-point terms. A learned potential proposed the structures, r²SCAN+rVV10 converged them, and any other method is a single point on those. This sort of step missed our check against measurements. Against 3 measured activation energies of hydrides' and HCl's sticking on Si(001) and Ge(001), with zero-point terms added and the lowest of our mechanisms for each, r²SCAN+rVV10 was off by 0.33 eV on average (98% of their mean size), and too low in each. On the same structures the error was 0.26 eV (77%) in HSE06-D3(BJ), 0.21 eV (62%) in rev-vdW-DF2, 0.19 eV (57%) in RPBE. An apparent activation energy of sticking is only a rough measure of the saddle's energy from the gas. RPBE has no dispersion term, so can put a state that dispersion binds, as it does a large adsorbed molecule, far too high. The methods' agreement is therefore also counted without it."], "members": [{"member": "(001)-β2(2×4), at the two atoms of one dimer (bare As and bare As)", "note": "Its own record lists a doubt. ", "r²SCAN+rVV10": -0.27, "HSE06-D3(BJ)": -0.35, "rev-vdW-DF2": -0.09, "RPBE": 0.01}, {"member": "(111)B-2×2, at two atoms of one trimer (bare As and bare As)", "note": "Its own record lists a doubt.", "r²SCAN+rVV10": 0.02, "HSE06-D3(BJ)": -0.07, "rev-vdW-DF2": 0.14, "RPBE": 0.31}], "agreement": {"margin": 0.03, "all methods but RPBE": {"on_each_member's_sign": {"agree": 1, "disagree": 1}, "on_each_pair's_order": {"agree": 1, "disagree": 0}}, "all methods": {"on_each_member's_sign": {"agree": 0, "disagree": 1, "too_close_to_tell": 1}, "on_each_pair's_order": {"agree": 1, "disagree": 0}}, "HSE06-D3(BJ) against r²SCAN+rVV10": {"on_each_member's_sign": {"agree": 1, "disagree": 0, "too_close_to_tell": 1}, "on_each_pair's_order": {"agree": 1, "disagree": 0}, "mean_difference": -0.085, "mean_absolute_difference_as_percent_of_the_mean_size": 58.6, "mean_absolute_difference_in_changes_between_members_as_percent_of_their_mean_size": 3.4}, "rev-vdW-DF2 against r²SCAN+rVV10": {"on_each_member's_sign": {"agree": 1, "disagree": 0, "too_close_to_tell": 1}, "on_each_pair's_order": {"agree": 1, "disagree": 0}, "mean_difference": 0.15, "mean_absolute_difference_as_percent_of_the_mean_size": 103.4, "mean_absolute_difference_in_changes_between_members_as_percent_of_their_mean_size": 20.7}, "RPBE against r²SCAN+rVV10": {"on_each_member's_sign": {"agree": 0, "disagree": 0, "too_close_to_tell": 2}, "on_each_pair's_order": {"agree": 1, "disagree": 0}, "mean_difference": 0.285, "mean_absolute_difference_as_percent_of_the_mean_size": 196.6, "mean_absolute_difference_in_changes_between_members_as_percent_of_their_mean_size": 3.4}}}]}